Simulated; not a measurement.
{"series": "Exchange of Me in PtMe2(cod) with a co-reactant, in the gas", "what_changes": "the co-reactant", "about": "These values are gathered from the members' own records, and the series may have further members that aren't given here. A pair of members is compared in the methods that have both. The methods disagree on it if two put it in opposite orders, each by more than any stated margin, and it's otherwise too close to tell if one is within that margin. Signs are counted likewise. A percentage is null where the mean size is within the margin. Agreement between methods doesn't show that they're right.", "quantities": [{"quantity": "the reaction's enthalpy at 298 K, in kJ/mol", "methods_and_checks": ["Single points, in Gaussian bases, on PBE0-D3(BJ) structures, with shared vibrational and spin–orbit terms. CCSD(T) is in a triple-zeta basis, with MP2's correction to quadruple zeta. A member may never have been made. The check that follows covers only the members that are marked as within it. On 30 measured exchange enthalpies (nearly all the mean, per ligand, of replacing all of a centre's halides, methyls or hydrides with HF or water), ωB97M-V is off by a mean of 5 kJ/mol (11%), and passes the marks that were set beforehand."], "members": [{"member": "H2, which leaves H on the centre and gives H–Me", "ωB97M-V": -53.0, "PBE0-D3(BJ)": -53.5, "r²SCAN-D4": -50.3, "ωB97M(2)": -47.7, "CCSD(T)": -46.4}, {"member": "SiH4, which leaves H on the centre and gives SiH3–Me", "ωB97M-V": -36.3, "PBE0-D3(BJ)": -36.4, "r²SCAN-D4": -34.9, "ωB97M(2)": -29.4, "CCSD(T)": -28.7}, {"member": "HF, which leaves F on the centre and gives H–Me", "ωB97M-V": -47.2, "PBE0-D3(BJ)": -44.2, "r²SCAN-D4": -61.4, "ωB97M(2)": -44.3, "CCSD(T)": -38.2}, {"member": "NH3, which leaves NH2 on the centre and gives H–Me", "ωB97M-V": -13.1, "PBE0-D3(BJ)": -16.4, "r²SCAN-D4": -23.2, "ωB97M(2)": -17.0, "CCSD(T)": -16.8}, {"member": "H2O, which leaves OH on the centre and gives H–Me", "ωB97M-V": -24.5, "PBE0-D3(BJ)": -24.8, "r²SCAN-D4": -38.4, "ωB97M(2)": -27.4, "CCSD(T)": -24.5}], "agreement": {"margin": 4.0, "all methods": {"on_each_member's_sign": {"agree": 5, "disagree": 0}, "on_each_pair's_order": {"agree": 8, "disagree": 1, "too_close_to_tell": 1}}, "PBE0-D3(BJ) against ωB97M-V": {"on_each_member's_sign": {"agree": 5, "disagree": 0}, "on_each_pair's_order": {"agree": 10, "disagree": 0}, "mean_difference": -0.24, "mean_absolute_difference_as_percent_of_the_mean_size": 4.1, "mean_absolute_difference_in_changes_between_members_as_percent_of_their_mean_size": 12.7}, "r²SCAN-D4 against ωB97M-V": {"on_each_member's_sign": {"agree": 5, "disagree": 0}, "on_each_pair's_order": {"agree": 8, "disagree": 1, "too_close_to_tell": 1}, "mean_difference": -6.82, "mean_absolute_difference_as_percent_of_the_mean_size": 24.3, "mean_absolute_difference_in_changes_between_members_as_percent_of_their_mean_size": 47.9}, "ωB97M(2) against ωB97M-V": {"on_each_member's_sign": {"agree": 5, "disagree": 0}, "on_each_pair's_order": {"agree": 8, "disagree": 0, "too_close_to_tell": 2}, "mean_difference": 1.66, "mean_absolute_difference_as_percent_of_the_mean_size": 12.6, "mean_absolute_difference_in_changes_between_members_as_percent_of_their_mean_size": 29.1}, "CCSD(T) against ωB97M-V": {"on_each_member's_sign": {"agree": 5, "disagree": 0}, "on_each_pair's_order": {"agree": 10, "disagree": 0}, "mean_difference": 3.9, "mean_absolute_difference_as_percent_of_the_mean_size": 15.5, "mean_absolute_difference_in_changes_between_members_as_percent_of_their_mean_size": 32.2}}}, {"quantity": "the saddle point's enthalpy over the separate reactants at 298 K, in kJ/mol", "methods_and_checks": ["Single points, in Gaussian bases, on PBE0-D3(BJ) structures, with shared vibrational and spin–orbit terms. CCSD(T) is in a triple-zeta basis, with MP2's correction to quadruple zeta. A member may never have been made. The check that follows covers only the members that are marked as within it. A check on 9 measured activation energies (of β-hydride elimination from alkyls of B, Al and Ga, and of the decay of SiH4, Si2H6 and GeH4) missed its marks, as only 5 gave a saddle in PBE0. With ωB97M-V added for such saddles, 9 of the same cases give one, and ωB97M-V is off by a mean of 10 kJ/mol (6.3%), and most on Si2H6, whose saddle lies under its products. Its changes between like molecules are 83% off, and too few are clear for a verdict. Any complex of the two reactants isn't calculated here. Where a Lewis acid meets a base such as NH3 or H2O, the barrier from their complex can be higher by 100 kJ/mol or more."], "members": [{"member": "HF, which leaves F on the centre and gives H–Me", "ωB97M-V": 80.4, "PBE0-D3(BJ)": 76.1, "r²SCAN-D4": 61.7, "ωB97M(2)": 83.0, "CCSD(T)": 93.0}, {"member": "NH3, which leaves NH2 on the centre and gives H–Me", "ωB97M-V": 159.7, "PBE0-D3(BJ)": 145.5, "r²SCAN-D4": 141.3, "ωB97M(2)": 156.1, "CCSD(T)": 159.7}, {"member": "H2O, which leaves OH on the centre and gives H–Me", "ωB97M-V": 131.0, "PBE0-D3(BJ)": 121.9, "r²SCAN-D4": 110.6, "ωB97M(2)": 128.4, "CCSD(T)": 134.4}], "agreement": {"margin": 4.0, "all methods": {"on_each_member's_sign": {"agree": 3, "disagree": 0}, "on_each_pair's_order": {"agree": 3, "disagree": 0}}, "PBE0-D3(BJ) against ωB97M-V": {"on_each_member's_sign": {"agree": 3, "disagree": 0}, "on_each_pair's_order": {"agree": 3, "disagree": 0}, "mean_difference": -9.2, "mean_absolute_difference_as_percent_of_the_mean_size": 7.4, "mean_absolute_difference_in_changes_between_members_as_percent_of_their_mean_size": 12.5}, "r²SCAN-D4 against ωB97M-V": {"on_each_member's_sign": {"agree": 3, "disagree": 0}, "on_each_pair's_order": {"agree": 3, "disagree": 0}, "mean_difference": -19.2, "mean_absolute_difference_as_percent_of_the_mean_size": 15.5, "mean_absolute_difference_in_changes_between_members_as_percent_of_their_mean_size": 2.5}, "ωB97M(2) against ωB97M-V": {"on_each_member's_sign": {"agree": 3, "disagree": 0}, "on_each_pair's_order": {"agree": 3, "disagree": 0}, "mean_difference": -1.2, "mean_absolute_difference_as_percent_of_the_mean_size": 2.4, "mean_absolute_difference_in_changes_between_members_as_percent_of_their_mean_size": 7.8}, "CCSD(T) against ωB97M-V": {"on_each_member's_sign": {"agree": 3, "disagree": 0}, "on_each_pair's_order": {"agree": 3, "disagree": 0}, "mean_difference": 5.33, "mean_absolute_difference_as_percent_of_the_mean_size": 4.3, "mean_absolute_difference_in_changes_between_members_as_percent_of_their_mean_size": 15.9}}}]}